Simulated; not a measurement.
{"formula": "KRhTeO6", "space_group": "P312", "property": "band gap", "method": {"name": "HSE06, without phonons or spin–orbit coupling", "program": "dft", "known_error": "In our one test on a magnet of a 4d or 5d metal HSE06's gap was about 2 eV wider than the measured one, and in 44 magnetic insulators of 3d metals it missed by 0.7 eV on average."}, "notes": ["Whether the gap is direct is judged in the zone of the magnetic cell, which is twice as large as the crystal's primitive cell and folds its bands.", "Spin–orbit coupling, which is left out, may change this gap.", "The remaining notes are on the crystal's structure and ground state.", "The magnetic orders were compared without spin–orbit coupling, which is strong on Rh, and can change which is lowest.", "r²SCAN can choose the wrong magnetic order, or give one to a crystal that really has none."], "caution": "Some of these results are doubtful; see the notes after them.", "structure": {"cell": {"a": 5.191, "c": 5.985}, "sites": [["K", "1a", 0, 0, 0], ["Rh", "1d", "1/3", "2/3", 0.5], ["Te", "1f", "2/3", "1/3", 0.5], ["O", "6l", 0.3876, 0.0019, 0.3164]], "relaxed_in": "r²SCAN", "starting_structure": "a calculated one from the Alexandria database"}, "values": {"band_gap_eV": 1.68, "gap_type": "indirect", "least_direct_gap_eV": 1.75, "band_gap_with_spin_orbit_eV": null}, "ground_state": {"method": "r²SCAN", "program": "dft", "energy_above_hull_meV_per_atom": 48, "band_gap_eV": 0.42, "band_gap_with_spin_orbit_eV": 0.4, "magnetic_order": "antiferromagnetic", "kind_of_order_is_decided_in_this_method": false}, "notes_on_the_results": {"notes": ["HSE06 can hold up moments and open a false gap in a compound of a 4d or 5d metal that is really a metal, as many ruthenates and molybdates are.", "HSE06 with spin–orbit coupling isn't set up here for magnets. The change that the coupling makes in r²SCAN would leave a gap of 1.66 eV, but what it does to this partly filled shell there needn't hold in HSE06.", "The remaining notes are on the crystal's structure and ground state.", "The magnetic order is undecided, since the lowest states are too close to rank with confidence.", "The gap depends on the order: in r²SCAN and on the same k-points, another state, with a net moment of 2.0 μB per formula unit, has a gap that is 0.10 eV narrower."]}, "run_times": {"this_property": ["HSE06 single point with band energies (18 atoms, 24 k-points, bands at 4 k-points, spin-polarised): 61 s on 16 vCPUs (Intel Xeon)."]}}